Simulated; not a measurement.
{"subject": "Diffusion of Ru along the Σ13 (510)[001] symmetric tilt boundary of Mo (bcc)", "series": ["Solutes and the host's own atoms diffusing along the Σ13 (510)[001] symmetric tilt boundary of Mo (bcc), in which the moving element changes", "Diffusion of Ru along grain boundaries of Mo (bcc), in which the boundary changes", "Diffusion of Ru along the Σ13 (510)[001] symmetric tilt boundary of metals, in which the host changes"], "method": "Plane-wave PAW r²SCAN in our DFT code, at a cutoff of 450 eV, with no spin–orbit coupling, zero-point energy, tunnelling or entropy. The periodic cell has 126 sites and one defect, 9.3 Å from its images. Its size is fixed, as are the atoms at its second boundary, 13.2 Å away. The perfect crystal's cell has 128 sites, and meshes that are about as dense. A learned potential proposed the defect's forms and the hops between them, some of several atoms at once, within about 4.5 Å of the boundary. An optimiser of ours then relaxed on r²SCAN's forces the forms that might be lowest, and the forms and saddles of the lowest routes, aiming at 0.03 eV/Å, on 6 k-points and with a Gaussian smearing of 0.25 eV. Those runs had no spin. It passed by those of the host's hops that the potential, corrected by the case's DFT results, put about 0.3 eV or more under their route's top. Hops in which atoms pass from site to site in a ring round the cell were left out. Each relaxed hop was traced from end to end, in steps that move no atom by more than about 1 Å, so a short one may have no points but its ends and its top. No frequencies were calculated. Each energy is a single point on 30 k-points, with a search for lower electronic states, extrapolated from a smearing of 0.15 eV. There the program solves a few k-points and interpolates to the rest, and the search's trials take a coarser mesh. The other methods are such single points on r²SCAN's deciding structures, on 30 k-points, scaled to their own volume of Mo: PBEsol (360 eV, lengths × 0.9932) and RPBE (360 eV, lengths × 1.008). Lengths, charges and moments are r²SCAN's. A route is a chain of hops that carries Ru on without end, at least partly along the named direction, and its migration barrier is its highest point over that defect's lowest form. A guest and its vacancy or extra atom travel together, within about half the cell's width, so routes on which they part are left out. Each activation energy counts from the lowest state in its own cell, so where the boundary binds the mover it can have a higher one than the crystal and still carry more. An activation energy adds the cost of forming that defect from the lowest state of Ru in the same cell, with the host's atoms taken from or given to the perfect crystal.", "known_errors": "In random cases without a gap, a second search, twice as hard and on another potential, changed the easiest direction's value by 0.03 eV on average (2% of the mean value), and by over 0.1 eV in 4 of 32, and the other direction's by 0.02 eV on average (1% of the mean value), and by over 0.1 eV in 3 of 32. In tests, mostly of metals' grain boundaries, a new search in a cell of about twice the area changed the easiest direction's value by 0.15 eV on average (8% of the mean value), and by over 0.1 eV in 7 of 12, and the other direction's by 0.13 eV on average (6% of the mean value), and by over 0.1 eV in 3 of 11. One ordered boundary or interface at 0 K isn't a real one, which is more disordered and has many routes.", "lab_check": "This sort missed its lab check, of activation energies in metals. Differences between guests in one metal were off by 0.41 eV, or 148% of their measured size. Differences between metals' self-diffusion were off by 0.50 eV, or 54% of their measured size. Most guests' measurements are of the triple product, which includes segregation, and were compared with the route's top over the guest in the perfect crystal. The median of three of our higher-energy boundaries stood for a polycrystal. Each was taken in its easiest direction, though a real polycrystal needs the harder ones too.", "clean_boundary": {"method": "r²SCAN", "crystal": "bcc", "sigma": 13, "disorientation_deg": 22.62, "energy_J_m2": 1.951, "excess_volume_A": 0.21, "work_of_separation_J_m2": 4.9, "roomiest_hole_radius_A": 2.31, "roomiest_hole_radius_in_the_bulk_A": 1.76, "repeat_in_coincidence_cells": 1, "found_by": "A search of 3,068 trials on interatomic potentials, ranked by the learned PET-MAD, varied the grains' slide, the boundary's number of atoms and its repeat, at the crystal's composition. r²SCAN relaxed the lowest candidates, and this is the lowest of those that ended soundly, or the simplest that ties with it."}, "doubts": ["Some of these results are doubtful; see the notes after them."], "in_the_perfect_crystal": [{"defect": "Ru on a site", "searched": {"PET-MAD": {"starts": 5, "forms": 1}, "r²SCAN": {"forms": 1}}, "forms": [{"form": "A", "Ru": {"neighbours_A": {"Mo": [2.74, 2.74, 2.74, 2.74, 2.74, 2.74, 2.74, 2.75, 3.12, 3.12, 3.12, 3.12, 3.12, 3.12]}, "next_atom_beyond_those_A": 4.45, "Voronoi_volume_A3": 15.7, "from_the_nearest_Mo_site_A": 0.0, "Bader_charge_e": -0.86}, "over_the_lowest_form_eV": {"r²SCAN": 0.0}}], "lowest_form_over_the_lowest_state_of_Ru_here_eV": {"r²SCAN": 0.0, "PBEsol": 0.0, "RPBE": 0.0}}, {"defect": "Ru in place of Mo, with one Mo vacancy", "searched": {"PET-MAD": {"starts": 25, "forms": 5, "paths": 10}, "r²SCAN": {"forms": 2, "paths": 2, "further_tops_looked_at": 1}}, "forms": [{"form": "A", "Ru": {"neighbours_A": {"Mo": [2.69, 2.71, 2.72, 2.72, 2.73, 2.73, 2.73, 3.11, 3.12, 3.12, 3.13, 3.13, 3.13]}, "next_atom_beyond_those_A": 4.44, "Voronoi_volume_A3": 17.0, "from_the_nearest_Mo_site_A": 0.01, "Bader_charge_e": -0.82}, "emptiest_Mo_site_before_it_was_emptied": {"neighbours_A": {"Mo": [2.73, 2.73, 2.73, 2.73, 2.73, 2.73, 2.73, 2.73, 3.15, 3.15, 3.15, 3.15, 3.15, 3.15]}, "next_atom_beyond_those_A": 4.46, "Voronoi_volume_A3": 15.6}, "nearest_atom_to_that_site_now_A": 2.69, "Ru_to_that_A": 2.74, "over_the_lowest_form_eV": {"r²SCAN": 0.0}}, {"form": "B", "Ru": {"neighbours_A": {"Mo": [2.69, 2.69, 2.7, 2.7, 2.77, 2.77, 2.77, 2.77, 3.12, 3.12, 3.12, 3.12, 3.18]}, "next_atom_beyond_those_A": 4.39, "Voronoi_volume_A3": 15.9, "from_the_nearest_Mo_site_A": 0.05, "Bader_charge_e": -0.93}, "emptiest_Mo_site_before_it_was_emptied": {"neighbours_A": {"Mo": [2.73, 2.73, 2.73, 2.73, 2.73, 2.73, 2.73, 2.73, 3.15, 3.15, 3.15, 3.15, 3.15, 3.15]}, "next_atom_beyond_those_A": 4.46, "Voronoi_volume_A3": 15.6}, "nearest_atom_to_that_site_now_A": 2.7, "Ru_to_that_A": 3.1, "over_the_lowest_form_eV": {"r²SCAN": 0.2}}], "lowest_form_over_the_lowest_state_of_Ru_here_eV": {"r²SCAN": 2.68, "PBEsol": 2.62, "RPBE": 2.41}, "main_hops": [{"hop": 1, "between_forms": ["A", "A"], "atoms_that_move_A": [["Ru", 2.75]], "Ru_at_the_top": {"neighbours_A": {"Mo": [2.65, 2.65, 2.65, 2.65, 2.65, 2.65]}, "next_atom_beyond_those_A": 3.34, "Voronoi_volume_A3": 19.0, "Bader_charge_e": -0.61}, "top_over_its_two_ends_eV": {"r²SCAN": [1.16, 1.16]}, "top_over_the_lowest_form_eV": {"r²SCAN": 1.16}}, {"hop": 2, "between_forms": ["A", "B"], "atoms_that_move_A": [["Mo", 2.67]], "Mo_at_the_top": {"neighbours_A": {"Mo": [2.62, 2.63, 2.68, 2.69, 2.72], "Ru": [2.64]}, "next_atom_beyond_those_A": 3.24, "Voronoi_volume_A3": 19.2, "Bader_charge_e": 0.22}, "top_over_its_two_ends_eV": {"r²SCAN": [1.24, 1.05]}, "top_over_the_lowest_form_eV": {"r²SCAN": 1.24}}], "lowest_route_in_any_direction": {"hops_in_a_repeat": 5, "repeat_A": 2.74, "highest_hop": 2, "migration_barrier_eV": {"r²SCAN": 1.24, "PBEsol": 1.13, "RPBE": 1.09}}}, {"defect": "Ru as an interstitial, or on a site beside an interstitial Mo atom", "not_calculated": "The learned potential put this defect's forms, and any routes that it found, over 1 eV above another's."}], "at_the_boundary": [{"defect": "Ru on a site", "searched": {"PET-MAD": {"starts": 24, "forms": 8}, "r²SCAN": {"forms": 1}}, "forms": [{"form": "A", "Ru": {"height_A": 1.34, "neighbours_A": {"Mo": [2.52, 2.59, 2.59, 2.61, 2.61, 2.74, 2.75, 2.88, 3.12, 3.13, 3.17]}, "next_atom_beyond_those_A": 3.35, "Voronoi_volume_A3": 15.6, "from_the_nearest_Mo_site_A": 0.08, "Bader_charge_e": -0.88}, "over_the_lowest_form_eV": {"r²SCAN": 0.0}}], "lowest_form_over_the_lowest_state_of_Ru_here_eV": {"r²SCAN": 0.0, "PBEsol": 0.0, "RPBE": 0.0}}, {"defect": "Ru in place of Mo, with one Mo vacancy", "searched": {"PET-MAD": {"starts": 168, "forms": 153, "paths": 253}, "r²SCAN": {"forms": 17, "paths": 12, "further_tops_looked_at": 13}}, "forms": [{"form": "A", "Ru": {"height_A": 1.36, "neighbours_A": {"Mo": [2.51, 2.52, 2.57, 2.59, 2.6, 2.71, 2.73, 2.83]}, "next_atom_beyond_those_A": 3.14, "Voronoi_volume_A3": 15.4, "from_the_nearest_Mo_site_A": 0.1, "Bader_charge_e": -0.96}, "emptiest_Mo_site_before_it_was_emptied": {"height_A": 1.27, "neighbours_A": {"Mo": [2.54, 2.6, 2.6, 2.67, 2.67, 2.73, 2.73, 2.96, 3.15, 3.15, 3.22, 3.3]}, "next_atom_beyond_those_A": 4.05, "Voronoi_volume_A3": 16.1}, "nearest_atom_to_that_site_now_A": 2.17, "Ru_to_that_A": 3.17, "over_the_lowest_form_eV": {"r²SCAN": 0.0}}, {"form": "B", "Ru": {"height_A": 1.31, "neighbours_A": {"Mo": [2.49, 2.58, 2.59, 2.59, 2.6, 2.73, 2.79, 2.87, 3.07, 3.16]}, "next_atom_beyond_those_A": 3.22, "Voronoi_volume_A3": 15.4, "from_the_nearest_Mo_site_A": 0.06, "Bader_charge_e": -0.89}, "emptiest_Mo_site_before_it_was_emptied": {"height_A": 1.27, "neighbours_A": {"Mo": [2.54, 2.6, 2.6, 2.67, 2.67, 2.73, 2.73, 2.96, 3.15, 3.15, 3.22, 3.3]}, "next_atom_beyond_those_A": 4.05, "Voronoi_volume_A3": 16.1}, "nearest_atom_to_that_site_now_A": 2.15, "Ru_to_that_A": 4.1, "over_the_lowest_form_eV": {"r²SCAN": 0.08}}, {"form": "C", "Ru": {"height_A": 0.47, "neighbours_A": {"Mo": [2.29, 2.43, 2.46, 2.64, 2.83, 2.85, 2.86]}, "next_atom_beyond_those_A": 3.11, "Voronoi_volume_A3": 17.2, "from_the_nearest_Mo_site_A": 1.89, "Bader_charge_e": -0.86}, "emptiest_Mo_site_before_it_was_emptied": {"height_A": 1.27, "neighbours_A": {"Mo": [2.54, 2.6, 2.6, 2.67, 2.67, 2.73, 2.73, 2.96, 3.15, 3.15, 3.22, 3.3]}, "next_atom_beyond_those_A": 4.05, "Voronoi_volume_A3": 16.1}, "nearest_atom_to_that_site_now_A": 1.95, "Ru_to_that_A": 1.95, "over_the_lowest_form_eV": {"r²SCAN": 1.49}}, {"form": "D", "Ru": {"height_A": 1.63, "neighbours_A": {"Mo": [2.58, 2.62, 2.68, 2.8, 2.8, 2.87, 2.92, 2.95, 3.13, 3.13, 3.16, 3.2, 3.27]}, "next_atom_beyond_those_A": 4.26, "Voronoi_volume_A3": 17.3, "from_the_nearest_Mo_site_A": 0.03, "Bader_charge_e": -0.77}, "emptiest_Mo_site_before_it_was_emptied": {"height_A": 3.46, "neighbours_A": {"Mo": [2.69, 2.69, 2.71, 2.71, 2.74, 2.74, 2.75, 2.75]}, "next_atom_beyond_those_A": 3.12, "Voronoi_volume_A3": 15.7}, "nearest_atom_to_that_site_now_A": 2.58, "Ru_to_that_A": 2.71, "over_the_lowest_form_eV": {"r²SCAN": 2.19}}, {"form": "E", "Ru": {"height_A": 3.51, "neighbours_A": {"Mo": [2.68, 2.69, 2.7, 2.7, 2.73, 2.74, 2.74, 3.07, 3.1, 3.1, 3.13, 3.15]}, "next_atom_beyond_those_A": 3.69, "Voronoi_volume_A3": 17.2, "from_the_nearest_Mo_site_A": 0.06, "Bader_charge_e": -0.82}, "emptiest_Mo_site_before_it_was_emptied": {"height_A": 1.61, "neighbours_A": {"Mo": [2.63, 2.63, 2.71, 2.71, 2.81, 2.81, 2.87, 2.87, 3.04, 3.15, 3.15, 3.2, 3.21, 3.22]}, "next_atom_beyond_those_A": 4.3, "Voronoi_volume_A3": 16.0}, "nearest_atom_to_that_site_now_A": 2.51, "Ru_to_that_A": 2.73, "over_the_lowest_form_eV": {"r²SCAN": 2.38}}], "lowest_form_over_the_lowest_state_of_Ru_here_eV": {"r²SCAN": 1.1, "PBEsol": 1.13, "RPBE": 1.01}, "main_hops": [{"hop": 1, "between_forms": ["B", "one that isn't listed"], "atoms_that_move_A": [["Mo", 2.5], ["Mo", 2.49]], "Mo_at_the_top": {"height_A": 1.22, "neighbours_A": {"Ru": [2.5], "Mo": [2.56, 2.78, 2.78, 2.78, 2.91, 3.0, 3.05, 3.07]}, "next_atom_beyond_those_A": 3.44, "Voronoi_volume_A3": 19.1, "Bader_charge_e": 0.18}, "top_over_the_lowest_form_eV": {"r²SCAN": 1.47}}, {"hop": 2, "between_forms": ["A", "C"], "atoms_that_move_A": [["Ru", 2.02]], "Ru_at_the_top": {"height_A": 0.47, "neighbours_A": {"Mo": [2.29, 2.43, 2.46, 2.64, 2.83, 2.85, 2.86]}, "next_atom_beyond_those_A": 3.11, "Voronoi_volume_A3": 17.2, "Bader_charge_e": -0.86}, "top": "Its higher end, as no barrier was found between the two.", "top_over_its_two_ends_eV": {"r²SCAN": [1.49, 0.0]}, "top_over_the_lowest_form_eV": {"r²SCAN": 1.49}}, {"hop": 3, "between_forms": ["one that isn't listed", "D"], "atoms_that_move_A": [["Mo", 2.63]], "Mo_at_the_top": {"height_A": 2.59, "neighbours_A": {"Mo": [2.56, 2.71, 2.81, 2.82, 2.91, 2.99, 3.14, 3.27, 3.32], "Ru": [2.58]}, "next_atom_beyond_those_A": 3.76, "Voronoi_volume_A3": 19.4, "Bader_charge_e": 0.22}, "top_over_the_lowest_form_eV": {"r²SCAN": 3.28}}, {"hop": 4, "between_forms": ["E", "D"], "atoms_that_move_A": [["Ru", 2.72]], "Ru_at_the_top": {"height_A": 2.66, "neighbours_A": {"Mo": [2.53, 2.59, 2.69, 2.74, 2.77, 2.91, 3.07, 3.17, 3.18, 3.28]}, "next_atom_beyond_those_A": 3.76, "Voronoi_volume_A3": 19.1, "Bader_charge_e": -0.62}, "top_over_its_two_ends_eV": {"r²SCAN": [0.92, 1.1]}, "top_over_the_lowest_form_eV": {"r²SCAN": 3.3}}], "lowest_route_along_[001]": {"hops_in_a_repeat": 6, "repeat_A": {"[001]": 3.15, "[1-50]": 0.0}, "highest_hop": 2, "migration_barrier_eV": {"r²SCAN": 1.49, "PBEsol": 1.5, "RPBE": 1.35}}, "lowest_route_along_[1-50]": {"hops_in_a_repeat": 13, "repeat_A": {"[001]": 1.58, "[1-50]": 8.03}, "highest_hop": 4, "migration_barrier_eV": {"r²SCAN": 3.3, "PBEsol": 3.05, "RPBE": 2.87}}}, {"defect": "Ru as an interstitial, or on a site beside an interstitial Mo atom", "searched": {"PET-MAD": {"starts": 166, "forms": 52, "paths": 1077}, "r²SCAN": {"forms": 12, "paths": 7, "further_tops_looked_at": 42}}, "forms": [{"form": "A", "Ru": {"height_A": 0.0, "neighbours_A": {"Mo": [2.51, 2.51, 2.51, 2.51, 2.53, 2.53, 2.54, 2.54, 2.98]}, "next_atom_beyond_those_A": 3.91, "Voronoi_volume_A3": 13.3, "from_the_nearest_Mo_site_A": 2.29, "Bader_charge_e": -1.09}, "over_the_lowest_form_eV": {"r²SCAN": 0.0}}, {"form": "B", "Ru": {"height_A": 0.0, "neighbours_A": {"Mo": [2.51, 2.51, 2.51, 2.52, 2.53, 2.53, 2.54, 2.54, 2.99]}, "next_atom_beyond_those_A": 3.91, "Voronoi_volume_A3": 13.3, "from_the_nearest_Mo_site_A": 2.29, "Bader_charge_e": -1.09}, "over_the_lowest_form_eV": {"r²SCAN": 0.0}}, {"form": "C", "Ru": {"height_A": 0.0, "neighbours_A": {"Mo": [2.4, 2.41, 2.49, 2.49, 2.82, 2.82, 2.83, 2.83]}, "next_atom_beyond_those_A": 3.25, "Voronoi_volume_A3": 14.9, "from_the_nearest_Mo_site_A": 1.92, "Bader_charge_e": -0.99}, "over_the_lowest_form_eV": {"r²SCAN": 0.09}}, {"form": "D", "Ru": {"height_A": 0.37, "neighbours_A": {"Mo": [2.38, 2.48, 2.62, 2.65, 2.75, 2.93, 2.96]}, "next_atom_beyond_those_A": 3.08, "Voronoi_volume_A3": 16.5, "from_the_nearest_Mo_site_A": 0.75, "Bader_charge_e": -0.84}, "Mo_atom_farthest_off_a_site": {"height_A": 0.12, "neighbours_A": {"Ru": [2.38], "Mo": [2.47, 2.49, 2.54, 2.75, 2.85, 2.93]}, "next_atom_beyond_those_A": 3.03, "Voronoi_volume_A3": 15.5, "from_the_nearest_Mo_site_A": 1.7}, "Ru_to_that_A": 2.38, "host_atoms_well_off_their_sites": 1, "over_the_lowest_form_eV": {"r²SCAN": 0.59}}, {"form": "E", "Ru": {"height_A": 1.38, "neighbours_A": {"Mo": [2.57, 2.6, 2.62, 2.65, 2.72, 2.73, 2.76, 2.77, 2.91, 3.01, 3.08]}, "next_atom_beyond_those_A": 3.35, "Voronoi_volume_A3": 15.4, "from_the_nearest_Mo_site_A": 0.14, "Bader_charge_e": -0.84}, "Mo_atom_farthest_off_a_site": {"height_A": 0.12, "neighbours_A": {"Mo": [2.44, 2.51, 2.54, 2.57, 2.59, 2.61, 2.69], "Ru": [2.65]}, "next_atom_beyond_those_A": 3.23, "Voronoi_volume_A3": 14.4, "from_the_nearest_Mo_site_A": 2.11}, "Ru_to_that_A": 2.65, "host_atoms_well_off_their_sites": 1, "over_the_lowest_form_eV": {"r²SCAN": 0.9}}, {"form": "F", "Ru": {"height_A": 1.74, "neighbours_A": {"Mo": [2.67, 2.67, 2.71, 2.75, 2.75, 2.75, 2.82, 2.98, 3.06, 3.09, 3.12, 3.13, 3.19]}, "next_atom_beyond_those_A": 3.51, "Voronoi_volume_A3": 16.2, "from_the_nearest_Mo_site_A": 0.14, "Bader_charge_e": -0.85}, "Mo_atom_farthest_off_a_site": {"height_A": 0.1, "neighbours_A": {"Mo": [2.46, 2.47, 2.49, 2.51, 2.73, 2.83, 2.84, 2.88]}, "next_atom_beyond_those_A": 3.25, "Voronoi_volume_A3": 15.4, "from_the_nearest_Mo_site_A": 1.89}, "Ru_to_that_A": 4.53, "host_atoms_well_off_their_sites": 1, "over_the_lowest_form_eV": {"r²SCAN": 1.03}}], "lowest_form_over_the_lowest_state_of_Ru_here_eV": {"r²SCAN": 0.9, "PBEsol": 0.86, "RPBE": 0.82}, "main_hops": [{"hop": 1, "between_forms": ["B", "E"], "atoms_that_move_A": [["Mo", 2.58], ["Ru", 2.38]], "Ru_at_the_top": {"height_A": 0.81, "neighbours_A": {"Mo": [2.39, 2.44, 2.51, 2.59, 2.66, 2.86, 2.96]}, "next_atom_beyond_those_A": 3.06, "Voronoi_volume_A3": 16.1, "Bader_charge_e": -0.74}, "top_over_its_two_ends_eV": {"r²SCAN": [1.64, 0.73]}, "top_over_the_lowest_form_eV": {"r²SCAN": 1.64}}, {"hop": 2, "between_forms": ["F", "D"], "atoms_that_move_A": [["Mo", 2.92], ["Ru", 2.31], ["Mo", 1.81], ["Mo", 1.62], ["Mo", 1.13]], "Ru_at_the_top": {"height_A": 1.03, "neighbours_A": {"Mo": [2.33, 2.36, 2.44, 2.53, 2.67, 2.81]}, "next_atom_beyond_those_A": 3.04, "Voronoi_volume_A3": 15.8, "Bader_charge_e": -0.81}, "top_over_its_two_ends_eV": {"r²SCAN": [2.67, 3.11]}, "top_over_the_lowest_form_eV": {"r²SCAN": 3.69}}], "lowest_route_along_[001]": {"hops_in_a_repeat": 6, "repeat_A": {"[001]": 3.15, "[1-50]": 0.0}, "highest_hop": 1, "migration_barrier_eV": {"r²SCAN": 1.64, "PBEsol": 1.6, "RPBE": 1.49}}, "lowest_route_along_[1-50]": {"hops_in_a_repeat": 6, "repeat_A": {"[001]": 1.58, "[1-50]": 8.03}, "highest_hop": 2, "migration_barrier_eV": {"r²SCAN": 3.69, "PBEsol": 3.67, "RPBE": 3.35}}}], "result": {"in the perfect crystal": {"carried_in_r²SCAN_by": "Ru in place of Mo, with one Mo vacancy", "activation_energy_eV": {"r²SCAN": 3.93, "PBEsol": 3.76, "RPBE": 3.5}}, "along [001]": {"carried_in_r²SCAN_by": "Ru as an interstitial, or on a site beside an interstitial Mo atom", "activation_energy_eV": {"r²SCAN": 2.54, "PBEsol": 2.46, "RPBE": 2.3}}, "along [1-50]": {"carried_in_r²SCAN_by": "Ru in place of Mo, with one Mo vacancy", "activation_energy_eV": {"r²SCAN": 4.39, "PBEsol": 4.18, "RPBE": 3.88}}, "segregation_energy_eV_negative_if_bound": {"r²SCAN": -0.9, "PBEsol": -0.82, "RPBE": -0.81}, "easiest_top_over_the_lowest_state_in_the_perfect_crystal_eV": {"r²SCAN": 1.64, "PBEsol": 1.64, "RPBE": 1.49}, "easiest_direction_less_the_perfect_crystal_eV": {"r²SCAN": -1.39, "PBEsol": -1.3, "RPBE": -1.19}, "agreement": "The methods agree on the sign. In r²SCAN, PBEsol and RPBE the activation energy is lower along the boundary. They span 0.20 eV, or 14% of the largest.", "with_the_segregation_energy_counted": {"about": "That difference plus the segregation energy is the change in the activation energy of the flux of Ru, while it's dilute and in equilibrium with the perfect crystal. A strongly bound one soon fills its sites, and then gains less.", "easiest_direction_less_the_perfect_crystal_eV": {"r²SCAN": -2.29, "PBEsol": -2.12, "RPBE": -2.01}, "agreement": "The methods agree on the sign. In r²SCAN, PBEsol and RPBE that flux has a lower activation energy along the boundary. They span 0.28 eV, or 12% of the largest."}, "second_code": "On the same structures and the relaxations' k-points, r²SCAN gives the easiest route a migration barrier of 1.65 eV in our DFT code and 1.66 eV in VASP, 0% apart.", "log10_rates": {"about": "The common logarithm of (kT/h) exp(−E/kT), per second, with that activation energy as E. The prefactor is assumed, and entropies and correlation are left out, so it may be off by a few powers of ten.", "at_100_C": {"easiest direction": {"r²SCAN": -21.4, "PBEsol": -20.3, "RPBE": -18.2, "spread": 3.2}, "perfect crystal": {"r²SCAN": -40.2, "PBEsol": -37.9, "RPBE": -34.4, "spread": 5.8}}, "at_400_C": {"easiest direction": {"r²SCAN": -5.9, "PBEsol": -5.3, "RPBE": -4.1, "spread": 1.8}, "perfect crystal": {"r²SCAN": -16.3, "PBEsol": -15.0, "RPBE": -13.1, "spread": 3.2}}}}, "structures": {"of": "Ru as an interstitial, or on a site beside an interstitial Mo atom, at the boundary, relaxed in r²SCAN", "cell_A": [[4.7262, 8.0329, 0.0], [-4.7262, 8.0329, 0.0], [0.0, 0.0, 26.3832]], "boundary_at_z_A": 13.19, "symbols": "Mo Mo Mo Mo Mo Mo Mo Mo Mo Mo Mo Mo Mo Mo Mo Mo Mo Mo Mo Mo Mo Mo Mo Mo Mo Mo Mo Mo Mo Mo Mo Mo Mo Mo Mo Mo Mo Mo Mo Mo Mo Mo Mo Mo Mo Mo Mo Mo Mo Mo Mo Mo Mo Mo Mo Mo Mo Mo Mo Mo Mo Mo Mo Mo Mo Mo Mo Mo Mo Mo Mo Mo Mo Mo Mo Mo Mo Mo Mo Mo Mo Mo Mo Mo Mo Mo Mo Mo Mo Mo Mo Mo Mo Mo Mo Mo Mo Mo Mo Mo Mo Mo Mo Mo Mo Mo Mo Mo Mo Mo Mo Mo Mo Mo Mo Mo Mo Mo Mo Mo Mo Mo Mo Mo Mo Mo Ru", "lowest_form_A": [[0.0, 6.82, 0.0], [1.58, 1.94, 0.0], [0.0, 3.78, 1.27], [0.0, 0.58, 1.61], [0.0, 0.58, 24.78], [0.0, 3.78, 25.11], [-1.58, 14.86, 0.0], [0.0, 9.97, 0.0], [-1.58, 11.81, 1.27], [-1.58, 8.61, 1.61], [-1.58, 8.61, 24.78], [-1.58, 11.81, 25.11], [1.58, 14.86, 0.0], [3.15, 9.97, 0.0], [1.58, 11.81, 1.27], [1.58, 8.61, 1.61], [1.58, 8.61, 24.78], [1.58, 11.81, 25.11], [1.58, 5.63, 2.17], [1.58, 2.46, 2.96], [0.0, 7.41, 3.43], [0.0, 4.35, 4.14], [-0.0, 1.23, 4.72], [1.57, 6.18, 5.3], [1.57, 3.09, 5.95], [1.57, 0.0, 6.56], [-0.0, 4.95, 7.16], [-0.0, 1.85, 7.82], [1.58, 6.82, 8.41], [1.57, 3.7, 8.95], [1.56, 0.62, 9.69], [-0.02, 5.6, 10.16], [-0.01, 2.4, 10.94], [1.58, 7.44, 11.57], [1.46, 4.33, 11.81], [1.52, 1.13, 13.17], [-0.02, 6.08, 13.19], [1.47, 4.34, 14.58], [1.59, 7.45, 14.81], [-0.0, 2.4, 15.44], [-0.02, 5.6, 16.22], [1.56, 0.62, 16.7], [1.57, 3.7, 17.43], [1.58, 6.82, 17.98], [-0.0, 1.86, 18.56], [0.0, 4.96, 19.22], [1.57, 0.0, 19.82], [1.58, 3.09, 20.43], [1.58, 6.18, 21.08], [0.0, 1.22, 21.67], [0.0, 4.35, 22.24], [0.0, 7.41, 22.95], [1.58, 2.46, 23.42], [1.58, 5.63, 24.21], [-0.0, 13.66, 2.17], [0.0, 10.49, 2.96], [-1.58, 15.44, 3.43], [-1.58, 12.38, 4.15], [-1.58, 9.25, 4.71], [0.0, 14.22, 5.3], [0.0, 11.12, 5.95], [0.0, 8.04, 6.56], [-1.58, 12.99, 7.17], [-1.58, 9.88, 7.78], [-0.0, 14.85, 8.41], [0.0, 11.73, 8.95], [0.01, 8.66, 9.68], [-1.58, 13.62, 10.19], [-1.58, 10.42, 10.76], [-0.01, 15.47, 11.57], [0.11, 12.37, 11.81], [0.05, 9.17, 13.18], [-1.58, 14.1, 13.19], [0.11, 12.37, 14.57], [-0.01, 15.48, 14.81], [-1.57, 10.42, 15.63], [-1.57, 13.62, 16.2], [0.02, 8.66, 16.7], [0.01, 11.73, 17.43], [0.0, 14.85, 17.98], [-1.57, 9.88, 18.6], [-1.57, 12.99, 19.22], [0.0, 8.04, 19.82], [0.0, 11.12, 20.43], [0.0, 14.22, 21.08], [-1.57, 9.25, 21.68], [-1.57, 12.38, 22.24], [-1.57, 15.44, 22.95], [0.0, 10.49, 23.42], [-0.0, 13.66, 24.21], [3.15, 13.66, 2.18], [3.15, 10.49, 2.96], [1.57, 15.44, 3.43], [1.58, 12.38, 4.14], [1.58, 9.26, 4.72], [3.15, 14.22, 5.3], [3.15, 11.12, 5.96], [3.15, 8.04, 6.56], [1.58, 12.99, 7.16], [1.58, 9.88, 7.82], [3.15, 14.84, 8.41], [3.15, 11.72, 8.99], [3.15, 8.65, 9.7], [1.59, 13.63, 10.16], [1.58, 10.43, 10.94], [3.15, 15.49, 11.56], [3.14, 12.28, 11.91], [3.15, 9.25, 13.19], [1.59, 14.11, 13.19], [3.16, 12.28, 14.47], [3.15, 15.49, 14.82], [1.59, 10.43, 15.44], [1.6, 13.63, 16.22], [3.15, 8.65, 16.68], [3.15, 11.72, 17.4], [3.15, 14.84, 17.98], [1.58, 9.89, 18.56], [1.58, 12.99, 19.22], [3.15, 8.04, 19.82], [3.15, 11.12, 20.42], [3.15, 14.22, 21.08], [1.58, 9.26, 21.66], [1.58, 12.38, 22.24], [1.58, 15.44, 22.95], [3.15, 10.49, 23.42], [3.15, 13.66, 24.21], [-1.58, 11.12, 13.19]], "top_of_the_easiest_route_A": [[0.0, 6.82, 0.0], [1.58, 1.94, 0.0], [0.0, 3.78, 1.27], [0.0, 0.58, 1.61], [0.0, 0.58, 24.78], [0.0, 3.78, 25.11], [-1.58, 14.86, 0.0], [0.0, 9.97, 0.0], [-1.58, 11.81, 1.27], [-1.58, 8.61, 1.61], [-1.58, 8.61, 24.78], [-1.58, 11.81, 25.11], [1.58, 14.86, 0.0], [3.15, 9.97, 0.0], [1.58, 11.81, 1.27], [1.58, 8.61, 1.61], [1.58, 8.61, 24.78], [1.58, 11.81, 25.11], [1.57, 5.62, 2.17], [1.56, 2.45, 2.97], [-0.01, 7.39, 3.43], [-0.02, 4.33, 4.16], [-0.02, 1.2, 4.7], [1.55, 6.15, 5.3], [1.54, 3.07, 5.98], [1.54, -0.03, 6.54], [-0.04, 4.92, 7.2], [-0.05, 1.8, 7.77], [1.52, 6.75, 8.43], [1.5, 3.66, 9.06], [1.5, 0.56, 9.62], [-0.05, 5.53, 10.27], [-0.14, 2.25, 10.78], [1.56, 7.46, 11.57], [3.06, 3.21, 12.96], [1.57, 1.13, 13.4], [0.01, 6.21, 13.16], [1.62, 4.5, 14.62], [1.63, 7.55, 14.82], [0.09, 2.46, 15.42], [0.05, 5.66, 16.22], [1.62, 0.67, 16.7], [1.63, 3.74, 17.43], [1.63, 6.87, 17.99], [0.04, 1.89, 18.56], [0.04, 4.99, 19.22], [1.61, 0.04, 19.83], [1.61, 3.12, 20.43], [1.6, 6.21, 21.09], [0.02, 1.25, 21.67], [0.02, 4.37, 22.24], [0.02, 7.42, 22.95], [1.59, 2.47, 23.42], [1.58, 5.64, 24.21], [-0.01, 13.66, 2.18], [-0.01, 10.48, 2.96], [-1.59, 15.42, 3.43], [-1.6, 12.36, 4.16], [-1.6, 9.23, 4.7], [-0.03, 14.19, 5.3], [-0.04, 11.09, 5.96], [-0.03, 8.0, 6.56], [-1.63, 12.95, 7.2], [-1.62, 9.84, 7.76], [-0.06, 14.8, 8.4], [-0.06, 11.69, 8.96], [-0.04, 8.58, 9.64], [-1.68, 13.54, 10.26], [-1.64, 10.33, 10.7], [-0.03, 15.47, 11.55], [0.14, 12.38, 11.77], [0.1, 9.32, 13.41], [-1.56, 14.18, 13.18], [0.11, 12.4, 14.54], [0.04, 15.52, 14.82], [-1.5, 10.49, 15.6], [-1.49, 13.7, 16.23], [0.07, 8.71, 16.7], [0.06, 11.77, 17.43], [0.05, 14.89, 17.98], [-1.53, 9.92, 18.6], [-1.53, 13.03, 19.23], [0.04, 8.07, 19.83], [0.04, 11.15, 20.43], [0.03, 14.24, 21.09], [-1.55, 9.28, 21.67], [-1.55, 12.4, 22.24], [-1.56, 15.46, 22.95], [0.01, 10.5, 23.42], [0.01, 13.67, 24.21], [3.14, 13.66, 2.17], [3.14, 10.48, 2.96], [1.56, 15.43, 3.42], [1.55, 12.36, 4.15], [1.55, 9.23, 4.71], [3.13, 14.19, 5.3], [3.12, 11.09, 5.96], [3.11, 7.99, 6.56], [1.53, 12.95, 7.16], [1.53, 9.85, 7.79], [3.12, 14.8, 8.38], [3.09, 11.68, 8.98], [3.08, 8.57, 9.64], [1.55, 13.63, 10.14], [1.51, 10.36, 10.87], [3.12, 15.49, 11.54], [2.97, 12.24, 11.89], [3.22, 9.4, 13.22], [1.62, 14.15, 13.19], [3.29, 12.37, 14.44], [3.2, 15.54, 14.84], [1.66, 10.53, 15.44], [1.64, 13.66, 16.2], [3.21, 8.72, 16.67], [3.21, 11.77, 17.39], [3.2, 14.89, 17.98], [1.62, 9.93, 18.57], [1.62, 13.02, 19.22], [3.19, 8.07, 19.82], [3.19, 11.15, 20.42], [3.18, 14.24, 21.08], [1.6, 9.28, 21.67], [1.6, 12.4, 22.23], [1.59, 15.46, 22.95], [3.16, 10.5, 23.42], [3.16, 13.67, 24.2], [0.75, 3.78, 12.38]]}, "notes_on_the_results": {"doubts": ["For Ru as an interstitial, or on a site beside an interstitial Mo atom, at the boundary: its highest hop along [1-50] moves 5 atoms at once, by 9.8 Å in all, in a cell only 9.3 Å wide, so its barrier may depend on that width."]}, "run_times": ["search for forms and paths on the learned potential PET-MAD, 29 runs (125 to 129 atoms): 2 to 1,916 s each on 8 vCPUs (AMD EPYC, AMD EPYC 9755).", "search for forms and paths on the learned potential PET-MAD, 3 runs (125 to 127 atoms): 36 to 6,472 s each on 16 vCPUs (AMD EPYC 9755).", "force constants on the learned potential PET-MAD, from which DFT's optimiser starts, 21 runs (125 to 127 atoms): 39 to 177 s each on 8 vCPUs (AMD EPYC 9755).", "r²SCAN relaxations of forms, paths and saddles in our DFT code, 26 runs (125 to 127 atoms): 13 to 266 s each on one H100.", "r²SCAN single point, with a search for lower electronic states, in our DFT code, 23 runs (125 to 128 atoms): 34 to 55 s each on one H100.", "PBEsol stresses of the perfect crystal, for its lattice, in our DFT code (1 atoms): 5 s on 16 vCPUs (AMD EPYC).", "PBEsol single point, with a search for lower electronic states, in our DFT code, 14 runs (125 to 128 atoms): 22 to 33 s each on one H100.", "RPBE stresses of the perfect crystal, for its lattice, in our DFT code (1 atoms): 4 s on 16 vCPUs (AMD EPYC).", "RPBE single point, with a search for lower electronic states, in our DFT code, 14 runs (125 to 128 atoms): 18 to 27 s each on one H100.", "r²SCAN single point, with a search for lower electronic states, in our DFT code (126 atoms): 46 s on one H200.", "r²SCAN relaxations of forms, paths and saddles in our DFT code, 6 runs (127 to 128 atoms): 231 to 1,369 s each on 8 vCPUs (AMD EPYC 9755).", "r²SCAN single point, with a search for lower electronic states, in our DFT code (128 atoms): 265 s on 16 vCPUs (AMD EPYC).", "PBEsol single point, with a search for lower electronic states, in our DFT code (128 atoms): 26 s on one H200.", "RPBE single point, with a search for lower electronic states, in our DFT code (128 atoms): 15 s on one H200."]}